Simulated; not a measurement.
{"formula": "La3MnGaS7", "space_group": "P6_3", "property": "magnetocrystalline anisotropy and orbital moments", "method": {"name": "r²SCAN with spin–orbit coupling, in the projected form, by second variation, without the spins' canting", "program": "dft", "known_error": "On insulators with first-row d³ or high-spin d⁵ ions in our tests, it missed the measured anisotropy by up to 0.35 meV per magnetic atom. On eight of those in the DFT code, second variation missed by up to 0.13 meV, which was half of that crystal's measured value, and gave the wrong sign for one with a tiny anisotropy. r²SCAN has no unique form for spins that can tilt. On 60 random magnets with small cells, in the DFT code but with older PAW data and coarser k-meshes, the spin–orbit part in its multicollinear form, which we trust less, differed from the projected form's by a median of 21%, and had the other sign for 6."}, "notes": ["The anisotropy is for 0 K, and includes the dipolar energy. We haven't tested the orbital moments against measurements.", "The remaining notes are on the crystal's structure and ground state.", "r²SCAN can choose the wrong magnetic order, or give one to a crystal that really has none."], "caution": "Some of these results are doubtful; see the notes after them.", "values": {"anisotropy_constant_MJ_per_m3": -0.076, "anisotropy_energy_meV_per_magnetic_atom": -0.13, "easy_plane_at_right_angles_to": "c", "direction_is_clear_of_the_known_error": false, "orbital_moments_μB": {"spins along c": {"Mn": 0.007}, "spins along a": {"Mn": 0.007}}}, "structure": {"cell": {"a": 10.264, "c": 6.069}, "sites": [["La", "6c", 0.1395, 0.3749, 0], ["Mn", "2a", 0, 0, 0.2182], ["Ga", "2b", "1/3", "2/3", 0.5813], ["S", "2b", "1/3", "2/3", 0.2131], ["S", "6c", 0.0884, 0.2334, 0.4599], ["S", "6c", 0.1003, 0.5822, 0.7291]], "relaxed_in": "r²SCAN", "starting_structure": "a measured one from the Crystallography Open Database"}, "ground_state": {"method": "r²SCAN", "program": "dft", "energy_above_hull_meV_per_atom": 0, "magnetic_order": "antiferromagnetic"}, "notes_on_the_results": {"notes": ["In the calculated order, spins are opposed in all of the Mn–Mn pairs at 3.03 Å. The real crystal's pattern can be another.", "Spin–orbit coupling is added to the collinear state by second variation. In r²SCAN the spin moments within atomic spheres are Mn ±4.24 μB. Without spin–orbit coupling, and on a rough k-mesh, the gap is about 2.1 eV.", "The spins come out lying in the plane at right angles to c. Along c they cost 0.132 meV per magnetic atom more, so K = −0.076 MJ/m³, to within about 0.002 from the k-points and their smearing. In our tests on insulators semilocal functionals have missed by as much as this K, so which direction is easiest is in some doubt.", "In meV per magnetic atom, the energy along a less that along c is made of −0.033 from spin–orbit coupling in second variation and −0.100 from the dipolar fields between the atoms (without a sample's shape). Half the change in each element's spin–orbit energy is La −0.005, Mn −0.022, Ga +0.000, S −0.005. That splits what two elements cause together equally between them, and would add up to the first part if second order were exact.", "Orbital moments are means over a site's atoms, projected on orthogonalised (Löwdin) atomic orbitals, in second variation, and positive where parallel to the atom's spin.", "The dipolar part is summed over the spin density of the run without spin–orbit coupling. It leaves out each atom's field on itself, taking an atom to be all the points that lie nearest to it. With touching spheres as the atoms, it would be −0.101 meV per magnetic atom, in place of −0.100.", "In its projected form, r²SCAN sees the spin density only along the direction that is being tested, so a tilt of the spins away from that direction has no exchange field. Symmetry lets the spins cant when they lie along some of these directions. The projected form leaves out the energy of that canting, which can exceed the whole anisotropy, and reverse its sign. Second variation in the multicollinear form, which includes canting but can also give an ion a false anisotropy, above all one of spin ½, would make the whole energy along a less that along c −0.128 meV per magnetic atom, in place of −0.132.", "The finest k-mesh has 288 points, with a smearing of 0.05 eV. The directions are compared by their free energies at that smearing. The PAW data and the cutoff, of 528 eV, are the defaults of the DFT code.", "The remaining notes are on the crystal's structure and ground state.", "Without a U, the gap in r²SCAN of a compound with moments on an open d shell can be several times too narrow."]}, "run_times": {"this_property": ["r²SCAN single point (24 atoms, 36 k-points, spin-polarised): 30 s on 8 vCPUs (Intel Xeon).", "NumPy and SciPy, dipolar sum over the spin density: 14 s on 8 vCPUs (Intel Xeon).", "r²SCAN single point with force-theorem magnetic anisotropy, continued from the converged state, 2 runs (24 atoms, 36 k-points, 288-point k-mesh for the non-self-consistent bands, spin-polarised): 3.8 to 4.7 min each on 8 vCPUs (Intel Xeon).", "Together these used 74 vCPU-minutes."]}}